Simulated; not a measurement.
{"formula": "CuH2C10O4F12", "space_group": "P-1", "property": "effective masses", "method": {"name": "r²SCAN+rVV10 without spin–orbit coupling or phonons, as the bare bands' conductivity masses, averaged over each edge's carriers at 300 K", "program": "The DFT code and BoltzTraP2 26.3.1"}, "notes": ["A carrier's mass is the harmonic mean over directions.", "The distance to the next band is the least at one k-point, among the states within 0.1 eV of the edge.", "A density-of-states mass is that of one band with both spins which would hold as many carriers.", "The moments are held in their order, which a real crystal may have lost at 300 K. Another order, even of nearly the same energy, can halve or double a heavy mass.", "Values are capped at 50 mₑ. A heavier mass is only rough, and the interpolation's noise can make it far too light.", "Coordinates of k are in the reciprocal axes of the conventional cell.", "The remaining notes are on the crystal's structure and ground state.", "r²SCAN binds monovalent Cu in oxides too weakly against divalent Cu and the metal, by about 0.1 eV for each Cu atom in our test against measurement. So it makes Cu₂O unstable against CuO and Cu, though the real one is stable.", "Without a U, the gap in r²SCAN+rVV10 of a compound with moments on an open d shell can be several times too narrow.", "r²SCAN+rVV10 can choose the wrong magnetic order, or give one to a crystal that really has none."], "caution": "Some of these results are doubtful; see the notes after them.", "values": {"electron_mass_mₑ": "over 50", "electron_masses_by_direction_mₑ": {"at 4° from a": "over 50", "at 26° from [111]": "over 50", "at 13° from [01−1]": "over 50"}, "electron_density_of_states_mass_mₑ": 20, "effective_density_of_conduction_states_at_300_K_per_cm3": 2.2e+21, "conduction_bottom_at": "zone-boundary point k = (0.5, 0, 0)", "distance_to_the_next_conduction_band_of_its_spin_eV": 0.82, "distance_to_the_conduction_bottom_of_the_other_spin_eV": 0.78, "hole_mass_mₑ": "over 50", "hole_masses_by_direction_mₑ": {"at 14° from [1−1−1]": "over 50", "at 28° from [1−11]": "over 50", "at 10° from [110]": "over 50"}, "hole_density_of_states_mass_mₑ": 19, "effective_density_of_valence_states_at_300_K_per_cm3": 2.1e+21, "valence_top_at": "zone-boundary point k = (0, 0, 0.5)", "distance_to_the_next_valence_band_of_its_spin_eV": 0.42, "distance_to_the_valence_top_of_the_other_spin_eV": 0.31}, "structure": {"cell": {"a": 5.173, "b": 5.709, "c": 11.382, "alpha": 98.55, "beta": 101.91, "gamma": 93.95}, "sites": [["Cu", "1a", 0, 0, 0], ["H", "2i", 0.4773, 0.9375, 0.3506], ["C", "2i", 0.1381, 0.2626, 0.377], ["C", "2i", 0.1649, 0.112, 0.2572], ["C", "2i", 0.3611, 0.9572, 0.2633], ["C", "2i", 0.3755, 0.3453, 0.8269], ["C", "2i", 0.4127, 0.8306, 0.158], ["O", "2i", 0.0066, 0.1526, 0.164], ["O", "2i", 0.301, 0.8333, 0.0491], ["F", "2i", 0.1157, 0.7166, 0.6197], ["F", "2i", 0.2031, 0.2903, 0.7193], ["F", "2i", 0.2615, 0.4822, 0.388], ["F", "2i", 0.2362, 0.3508, 0.9144], ["F", "2i", 0.2487, 0.169, 0.4745], ["F", "2i", 0.4933, 0.5649, 0.8346]], "relaxed_in": "r²SCAN+rVV10", "starting_structure": "a measured one from the Crystallography Open Database"}, "ground_state": {"method": "r²SCAN+rVV10", "program": "dft", "energy_above_hull_meV_per_atom": 209, "magnetic_order": "ferromagnetic", "kind_of_order_is_decided_in_this_method": false}, "notes_on_the_results": {"notes": ["Electrons, whose edge lies at the zone-boundary point k = (0.5, 0, 0): 310 mₑ at 4° from a, 3500 at 26° from [111] and 6800 at 13° from [01−1], with a harmonic mean of 830. Their density-of-states mass, that of one band with both spins which would hold as many carriers as all their valleys do, is 19.7 mₑ. At the edge's own wavevector, the next band of its spin lies 0.86 eV higher. Among the states within 0.1 eV of the edge, that vertical distance falls to about 0.82 eV. The other spin's edge lies about 0.78 eV higher.", "Holes, whose edge lies at the zone-boundary point k = (0, 0, 0.5): 180 mₑ at 14° from [1−1−1], 380 at 28° from [1−11] and 2000 at 10° from [110], with a harmonic mean of 340. Their density-of-states mass, that of one band with both spins which would hold as many carriers as all their valleys do, is 19.0 mₑ. At the edge's own wavevector, the next band of its spin lies 0.61 eV lower. Among the states within 0.1 eV of the edge, that vertical distance falls to about 0.42 eV. The other spin's edge lies about 0.31 eV lower.", "HSE06 puts the conduction bottom at zone-boundary point k = (0.5, −0.5, 0), so the electrons' masses may differ from these.", "HSE06 puts the valence top at zone-boundary point k = (0.5, −0.5, 0), so the holes' masses may differ from these.", "The gap of these bands, 1.81 eV, is well under HSE06's, 3.78, but HSE06 can overstate the gaps of such compounds, so either may be the nearer.", "The remaining notes are on the crystal's structure and ground state.", "Its volume ends 7% smaller than in the measured structure from which it began. The calculation leaves out thermal and zero-point expansion.", "The magnetic order is undecided, since the lowest states are too close to rank with confidence."], "on_the_method": {"known_error": "We have no test on magnets or on crystals of molecules or on bands as narrow as its electrons' and holes', whose masses depend strongly on the functional, and whose real carriers often hop as small polarons."}}, "run_times": {"this_property": ["r²SCAN+rVV10 single point with band energies, 5 runs (29 atoms, 160 k-points, spin-polarised): from 34 s (bands at 40 k-points) to 1.7 min (bands at 320 k-points) on 16 vCPUs, summing to 5.0 min.", "BoltzTraP2, band interpolation and Boltzmann transport (29 atoms, 4 bands, 85 irreducible k-points): 3 s on 4 vCPUs (AMD EPYC).", "Together these used 80 vCPU-minutes."]}}